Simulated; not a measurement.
{"formula": "Pd3Cu2Au2", "space_group": "C2/m", "property": "optical response and colour of a metal", "method": {"name": "r²SCAN", "program": "dft", "known_error": "In our tests on 21 metals, its reflectance near 633 nm missed the measured one by 4 percentage points in the median, but by 19 to 28 in copper, TiN and AuAl₂, and in an earlier test by 38 in VN."}, "notes": ["The spectrum is that of independent particles, without local fields or spin–orbit coupling. The free electrons' damping isn't calculated, but taken as 0.1 eV. The transitions between bands are smeared by 0.1 eV, and their lifetimes, which would smooth peaks and dips, are left out.", "A reflectance is a flat surface's at normal incidence, and the colour is that of its mirror reflection in daylight. They and ε are means over polarisations. The film is free-standing and has that mean ε, and the sunlight is AM1.5G. The sphere is far smaller than the wavelength, and a value for a range is a mean over photon energy.", "r²SCAN puts the filled d bands of Cu and Au too high, so any transitions from them begin too low, in a true metal by some tenths of an eV.", "The lowest plasmon is taken as the first energy at which ε₁ rises through zero with an ε₂ under 2, or under 5 if that zero is sharp."], "values": {"unscreened_plasma_energy_of_free_electrons_eV": 5.38, "least_unscreened_plasma_energy_over_polarisations_eV": 5.1, "polarisation_of_plasmon_and_onset": "in the direction in which the crystal conducts best", "lowest_plasmon_eV": null, "interband_onset_eV": null, "reflectance_percent": {"450 nm": 55, "550 nm": 59, "633 nm": 63, "650 nm": 64}, "permittivity_at_633_nm": {"ε1": -9.0, "ε2": 17}, "interband_ε2": {"0.5 eV": 55, "0.75 eV": 46, "1 eV": 38, "1.25 eV": 29, "1.5 eV": 24, "2 eV": 16, "3 eV": 10, "5 eV": 5.2}, "plasmonic_quality_−ε1/ε2_at_633_nm": 0.54, "colour_CIELAB": {"L*": 82, "a*": 1, "b*": 5, "C*": 5}, "sunlight_absorbed_by_an_opaque_piece_percent": 33, "daylight_through_a_10_nm_film_percent": 28, "width_of_hyperbolic_range_eV": 0.0, "absorption_of_a_small_sphere_in_water_um2_per_um3": {"400 to 700 nm": 20, "700 to 1350 nm": 4.4}, "mean_interband_ε2_from_800_to_2500_nm": 37}, "structure": {"cell": {"a": 8.806, "b": 3.957, "c": 5.942, "beta": 95.39}, "sites": [["Pd", "2a", 0, 0, 0], ["Pd", "4i", 0.2895, 0, 0.8418], ["Cu", "4i", 0.1375, 0, 0.4261], ["Au", "4i", 0.4181, 0, 0.2937]], "relaxed_in": "r²SCAN", "starting_structure": "a calculated one from the Alexandria database"}, "ground_state": {"method": "r²SCAN", "program": "dft", "energy_above_hull_meV_per_atom": 20, "magnetic_order": "none"}, "notes_on_the_results": {"notes": ["The free electrons' plasma energy is 5.38 eV (5.9 at 15° from c, 5.1 along b and 5.1 at 10° from a). The plasmon is given for light polarised in the direction in which the crystal conducts best. That polarisation's ε₁ first rises through zero at 6.87 eV, but with an ε₂ of 3.1 that is too damped to count as a plasmon. With such a loss a zero counts only if its width is under a fifth of its energy, and this one's width is 4.67 eV. That polarisation has no plasmon up to 24 eV.", "For light polarised in the direction in which the crystal conducts best, the ε₂ of the transitions between bands is already over 1 at 0.3 eV, the lowest energy that is looked at, so no onset is given.", "The absorption of a small sphere of it in water has no strong, clear peak between 0.5 and 5 eV, but rises to 88 μm² per μm³ by 5 eV. The sphere's plasmon needs ε₁ near −3.5 and a small ε₂.", "From 6.83 eV to 7.00 eV, ε₁ is negative for one polarisation and positive for another. But to count as hyperbolic it has to be larger in size than ε₂ in both, and no such range is 0.05 eV wide. Within that stretch it comes nearest at 6.92 eV, where ε is −0.11 + 3.2i nearly perpendicular to the bc plane and 0.09 + 3.1i at 7° from c."]}, "run_times": {"this_property": ["r²SCAN single point with independent-particle optics (7 atoms, 576 k-points, 115 bands, k·p interpolation between the k-points): 3.5 min on 4 vCPUs (AMD EPYC)."]}}